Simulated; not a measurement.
{"material": "amorphous SiO₂/largely crystalline HfO₂ with an oxide layer of 50% Lu and 50% Mo", "family": "dipole layers between amorphous silica and largely crystalline hafnia", "design": {"dopant": "Lu", "codopant": "Mo", "share": 50}, "added_cations_1e14_per_cm2": {"Lu": 3.63, "Mo": 3.63}, "method": "Learned potentials made this structure. NEP89 quenched the two films, and PET-MAD relaxed them, and then, with every mass set to 25 u, melted the middle of the stack at 5000 K, held it at 3200 K for 4.5 ps, cooled it to 1400 K in 9 ps and then to 100 K, and relaxed it. r²SCAN at 500 eV (PAW, Γ point, dipole correction) then relaxed it for up to 12 steps, towards 0.12 eV/Å. Atoms tagged 0 stayed where the potentials put them, and those tagged 2 moved as one body. The undoped stacks' and crystalline oxides' values were calculated beforehand in the DFT code, with the same PAW files. A threshold shift is the vacuum step of a blank, which is the same stack with a layer of HfO₂, less this stack's.", "check_against_measurements": "This method missed its check: for six elements, differences between mean shifts were 0.32 V off, where 0.25 was allowed and predicting no change gives 0.44. That supports a large change's direction, and not its size. The other quantities are unchecked. No measured shift was compared for Lu. No measured shift was compared for Mo.", "limits": "There is no silicon channel, gate metal or fixed charge, and the layer was put at the interface by hand. The potentials have no explicit long-range electrostatics. PET-MAD's energies favour large dipoles more than r²SCAN's do, so it probably exaggerates differences between layers. The slab's free faces can set its gap. The melt's height is fixed by an assumed volume for each oxide, which the added thickness mostly repeats.", "note": "This is one small glass. Its step scatters from glass to glass by 0.6 to 1.2 V, depending on the layer, so only the mean of many is a prediction. A state's shares are as the DFT code divides it among the atoms, and another division would give other shares.", "zero_of_the_shifts": "The blank only adds HfO₂ to HfO₂, which should shift nothing, yet its vacuum step lies 0.26 ± 0.05 V from that of the stack with no layer, for an unknown cause. So the zero of these shifts is unsure by about that much, and those from the blank were mostly more negative than the measured ones. This layer's mean shift is negative from the blank and positive from the stack with no layer, so the calculation doesn't show which way it moves a threshold.", "threshold_shift_of_all_cells_V": {"mean": -0.122, "standard_error": 0.081, "cells": 127, "mean_from_the_stack_with_no_layer": 0.147}, "r2SCAN": {"vacuum_step_hafnia_less_silica_eV": -1.153, "slab_gap_eV": 2.325, "highest_filled_state_shares": {"O": 0.95, "Si": 0.0, "Hf": 0.05, "Lu": 0.0, "Mo": 0.0}, "lowest_empty_state_shares": {"O": 0.37, "Si": 0.0, "Hf": 0.04, "Lu": 0.0, "Mo": 0.58}, "threshold_shift_V": 0.051, "largest_force_left_eV_per_angstrom": 0.331, "dopants": {"Lu": {"effective_coordination_number": 5.17, "oxygen_bond_angstrom": 2.196, "share_of_its_oxygens_on_Si": 0.43, "share_of_its_oxygens_on_Hf": 0.48}, "Mo": {"effective_coordination_number": 4.22, "oxygen_bond_angstrom": 1.809, "share_of_its_oxygens_on_Si": 0.11, "share_of_its_oxygens_on_Hf": 0.61}}, "Si_O_Si_bridges": 44, "oxygens_on_one_Si": 9, "O_O_bonds": 0}, "structure_from_the_learned_potentials": {"cell_angstrom": [10.5, 10.5, 30.0], "elements": "O Si O Si O O Si Si O Si O Si O O O O Si O O O O Si Si O O O Si O O O O O Si O O O O Si O O O O Si O O Si Si Si O O O Si O O Si O O O O O O Si Si O O O O O Si Si Si Si O O O O O Hf O Hf O Hf O O O O Hf O O O Hf O O O Hf Hf O O O O O Hf O O O Hf O O O O O Hf Hf Hf Hf Hf Hf O O Hf O O O O Hf Hf O Hf O O Hf O Hf O O O O Hf Hf Hf O O O O Lu O O O O Lu O Mo Lu O O O O Mo O O Mo O O O Lu Mo O O O O", "tags": "11000111100000111010100001100110101010001001010000001100100111111111110012121112111122121221121111122122122212211212212221221212222211112212121111111111111111111111111111", "positions_angstrom": [[4.745, 8.275, 13.346], [7.005, 1.464, 12.89], [5.775, 4.204, 5.645], [0.482, 7.724, 6.288], [7.397, 4.171, 7.655], [2.574, 3.594, 10.092], [5.81, 0.891, 10.135], [3.658, 9.342, 12.786], [6.035, 0.867, 11.741], [7.151, 4.893, 6.208], [1.87, 5.605, 8.524], [2.647, 4.184, 8.534], [4.549, 8.046, 6.546], [10.038, 4.964, 7.52], [6.58, 2.278, 9.654], [7.374, 5.276, 10.215], [6.426, 6.565, 9.917], [0.224, 9.252, 5.744], [7.596, 7.701, 9.826], [6.677, 8.81, 7.659], [1.636, 4.793, 12.3], [1.114, 0.074, 6.196], [10.056, 5.0, 5.888], [2.691, 8.866, 8.449], [0.391, 0.531, 7.565], [2.085, 9.213, 13.312], [2.034, 3.395, 11.65], [0.072, 7.45, 7.864], [1.223, 1.496, 5.415], [10.066, 6.025, 9.946], [0.688, 2.258, 11.763], [8.544, 4.627, 5.384], [3.086, 9.833, 9.82], [0.797, 4.043, 5.408], [3.221, 2.661, 12.537], [3.434, 2.932, 5.7], [6.795, 10.201, 9.78], [5.918, 7.465, 7.177], [4.088, 4.281, 7.798], [10.306, 6.548, 5.406], [2.183, 0.212, 15.936], [8.363, 1.619, 7.75], [0.286, 5.98, 8.544], [9.296, 3.756, 10.734], [2.669, 10.062, 6.25], [8.994, 7.7, 12.614], [9.507, 0.617, 8.372], [7.537, 9.067, 9.005], [5.611, 6.534, 8.47], [2.092, 7.518, 6.236], [8.942, 9.605, 8.477], [4.738, 3.371, 6.602], [8.493, 1.808, 12.253], [9.687, 1.203, 9.933], [7.131, 2.637, 8.139], [1.788, 3.089, 7.662], [9.057, 6.059, 12.209], [5.706, 2.26, 7.372], [6.842, 6.506, 6.24], [7.394, 7.904, 12.932], [4.299, 0.506, 9.602], [9.637, 2.275, 11.155], [5.891, 7.21, 12.83], [5.557, 6.861, 11.241], [5.805, 5.885, 13.705], [3.71, 9.088, 11.163], [5.805, 2.492, 13.475], [1.691, 10.384, 10.361], [4.209, 1.92, 13.597], [8.896, 5.304, 10.777], [1.808, 2.898, 6.024], [3.081, 8.616, 6.884], [9.892, 8.736, 16.726], [1.963, 9.002, 24.612], [4.459, 7.74, 17.565], [5.463, 9.0, 24.608], [6.962, 10.184, 19.066], [0.274, 6.076, 20.096], [3.249, 8.327, 19.947], [3.714, 2.603, 24.174], [2.059, 5.631, 20.919], [3.57, 1.458, 20.446], [3.382, 0.163, 18.822], [4.365, 5.233, 18.846], [3.716, 4.072, 22.783], [7.215, 4.071, 22.792], [3.71, 1.078, 16.806], [1.972, 6.559, 24.556], [2.058, 2.63, 20.636], [0.213, 4.075, 22.795], [7.212, 2.598, 24.178], [9.774, 5.774, 18.296], [5.649, 7.75, 20.113], [8.962, 6.558, 24.563], [3.847, 6.527, 20.494], [0.273, 1.8, 20.48], [3.831, 2.572, 18.396], [5.974, 3.4, 17.176], [0.194, 8.091, 19.743], [1.967, 3.751, 24.604], [7.217, 1.346, 22.592], [5.068, 9.342, 18.897], [3.721, 6.6, 22.598], [0.206, 1.349, 22.597], [0.024, 3.794, 19.816], [5.466, 5.189, 23.08], [0.211, 9.321, 22.798], [7.216, 6.599, 22.601], [9.978, 5.89, 15.671], [3.712, 9.32, 22.791], [8.961, 3.75, 24.612], [8.898, 3.95, 18.726], [8.714, 6.983, 16.96], [3.714, 7.851, 24.185], [1.149, 9.071, 15.545], [0.213, 7.854, 24.192], [8.963, 5.19, 23.088], [1.956, 0.122, 20.974], [5.464, 1.306, 24.544], [7.213, 7.851, 24.188], [3.712, 1.345, 22.592], [8.911, 0.052, 20.951], [7.215, 9.318, 22.794], [5.465, 6.556, 24.558], [1.689, 9.377, 19.253], [0.212, 2.602, 24.182], [5.253, 0.09, 20.887], [5.464, 10.434, 23.075], [0.215, 6.601, 22.606], [8.961, 9.002, 24.616], [1.962, 10.438, 23.081], [5.461, 3.748, 24.605], [7.127, 6.43, 20.373], [7.05, 4.755, 19.134], [7.776, 3.592, 14.476], [8.968, 5.638, 20.919], [1.961, 1.31, 24.549], [8.962, 10.438, 23.082], [7.142, 1.048, 20.51], [1.966, 5.191, 23.082], [9.331, 3.183, 16.896], [8.959, 1.307, 24.555], [0.309, 0.432, 18.971], [8.526, 2.235, 19.688], [0.826, 5.917, 13.892], [7.627, 8.467, 15.717], [7.383, 0.447, 14.136], [3.954, 5.47, 16.108], [2.052, 7.173, 15.301], [9.03, 9.581, 18.895], [5.139, 10.351, 17.052], [3.079, 6.79, 16.923], [0.564, 10.145, 12.056], [5.602, 2.58, 20.185], [7.977, 7.597, 18.759], [5.483, 5.382, 21.054], [7.608, 5.416, 16.241], [8.437, 10.016, 15.396], [8.427, 0.41, 16.852], [10.435, 3.894, 14.317], [9.114, 4.208, 15.43], [4.027, 2.336, 15.167], [9.522, 8.849, 11.619], [4.077, 0.324, 13.364], [5.798, 4.446, 15.126], [5.281, 3.739, 18.739], [1.97, 8.604, 17.377], [2.104, 6.113, 18.204], [10.061, 10.229, 14.554], [10.129, 7.679, 13.797]]}, "structure_after_r2SCAN": {"cell_angstrom": [10.5, 10.5, 30.0], "elements": "O Si O Si O O Si Si O Si O Si O O O O Si O O O O Si Si O O O Si O O O O O Si O O O O Si O O O O Si O O Si Si Si O O O Si O O Si O O O O O O Si Si O O O O O Si Si Si Si O O O O O Hf O Hf O Hf O O O O Hf O O O Hf O O O Hf Hf O O O O O Hf O O O Hf O O O O O Hf Hf Hf Hf Hf Hf O O Hf O O O O Hf Hf O Hf O O Hf O Hf O O O O Hf Hf Hf O O O O Lu O O O O Lu O Mo Lu O O O O Mo O O Mo O O O Lu Mo O O O O", "tags": "11000111100000111010100001100110101010001001010000001100100111111111110012121112111122121221121111122122122212211212212221221212222211112212121111111111111111111111111111", "positions_angstrom": [[4.615, 8.114, 13.277], [6.941, 1.666, 12.982], [5.775, 4.204, 5.645], [0.482, 7.724, 6.288], [7.397, 4.171, 7.655], [2.579, 3.514, 10.024], [5.846, 0.9, 10.167], [3.527, 9.162, 12.671], [6.005, 1.092, 11.751], [7.151, 4.893, 6.208], [1.87, 5.605, 8.524], [2.647, 4.184, 8.534], [4.549, 8.046, 6.546], [10.038, 4.964, 7.52], [6.617, 2.27, 9.638], [7.347, 5.242, 10.176], [6.418, 6.544, 9.891], [0.224, 9.252, 5.744], [7.59, 7.67, 9.791], [6.677, 8.81, 7.659], [1.542, 4.649, 12.131], [1.114, 0.074, 6.196], [10.056, 5.0, 5.888], [2.691, 8.866, 8.449], [0.391, 0.531, 7.565], [1.932, 9.021, 13.082], [1.958, 3.247, 11.519], [0.072, 7.45, 7.864], [1.223, 1.496, 5.415], [10.052, 5.956, 9.939], [0.629, 2.16, 11.674], [8.544, 4.627, 5.384], [3.12, 9.832, 9.782], [0.797, 4.043, 5.408], [3.098, 2.459, 12.352], [3.434, 2.932, 5.7], [6.818, 10.161, 9.884], [5.918, 7.465, 7.177], [4.088, 4.281, 7.798], [10.306, 6.548, 5.406], [1.682, -0.06, 15.58], [8.363, 1.619, 7.75], [0.286, 5.98, 8.544], [9.213, 3.676, 10.734], [2.669, 10.062, 6.25], [8.912, 7.676, 12.48], [9.507, 0.617, 8.372], [7.537, 9.067, 9.005], [5.611, 6.534, 8.47], [2.092, 7.518, 6.236], [8.942, 9.605, 8.477], [4.738, 3.371, 6.602], [8.499, 1.594, 12.215], [9.681, 1.143, 9.919], [7.131, 2.637, 8.139], [1.788, 3.089, 7.662], [9.017, 5.998, 12.159], [5.706, 2.26, 7.372], [6.842, 6.506, 6.24], [7.316, 7.886, 12.776], [4.35, 0.48, 9.602], [9.556, 2.191, 11.152], [5.822, 7.132, 12.762], [5.503, 6.79, 11.18], [5.844, 5.795, 13.619], [3.696, 8.972, 11.056], [5.446, 2.401, 13.575], [1.741, 10.425, 10.312], [3.935, 1.72, 13.511], [8.859, 5.226, 10.723], [1.808, 2.898, 6.024], [3.081, 8.616, 6.884], [9.471, 8.359, 16.435], [1.444, 8.654, 24.143], [4.062, 7.445, 17.133], [4.944, 8.652, 24.139], [6.495, 9.774, 18.701], [-0.23, 5.698, 19.656], [2.782, 8.001, 19.534], [3.195, 2.254, 23.705], [1.558, 5.258, 20.461], [3.04, 1.155, 20.015], [2.858, -0.149, 18.423], [3.943, 4.954, 18.321], [3.197, 3.724, 22.314], [6.696, 3.723, 22.323], [3.185, 0.761, 16.497], [1.453, 6.211, 24.088], [1.496, 2.273, 20.192], [-0.306, 3.727, 22.327], [6.694, 2.25, 23.71], [9.34, 5.42, 17.828], [5.153, 7.378, 19.666], [8.444, 6.21, 24.095], [3.33, 6.173, 20.01], [-0.284, 1.444, 20.01], [3.326, 2.303, 18.053], [5.54, 3.003, 16.836], [-0.283, 7.718, 19.333], [1.448, 3.403, 24.135], [6.698, 0.998, 22.124], [4.58, 9.033, 18.513], [3.202, 6.252, 22.129], [-0.314, 1.001, 22.129], [-0.522, 3.44, 19.331], [4.947, 4.841, 22.611], [-0.308, 8.972, 22.329], [6.697, 6.25, 22.132], [9.496, 5.577, 15.164], [3.193, 8.972, 22.322], [8.442, 3.401, 24.143], [8.396, 3.604, 18.178], [8.262, 6.66, 16.55], [3.196, 7.503, 23.716], [0.722, 8.757, 15.212], [-0.306, 7.506, 23.723], [8.444, 4.842, 22.619], [1.45, -0.23, 20.537], [4.945, 0.958, 24.075], [6.694, 7.502, 23.719], [3.193, 0.997, 22.123], [8.441, -0.232, 20.498], [6.696, 8.97, 22.325], [4.946, 6.208, 24.089], [1.198, 9.015, 18.851], [-0.307, 2.254, 23.713], [4.737, -0.234, 20.421], [4.945, 10.086, 22.606], [-0.304, 6.253, 22.137], [8.442, 8.653, 24.147], [1.443, 10.089, 22.612], [4.942, 3.4, 24.136], [6.618, 6.06, 19.932], [6.58, 4.401, 18.712], [7.566, 3.142, 13.899], [8.461, 5.286, 20.471], [1.442, 0.962, 24.08], [8.442, 10.09, 22.613], [6.639, 0.723, 20.045], [1.447, 4.843, 22.613], [9.101, 2.777, 16.412], [8.44, 0.959, 24.086], [-0.172, 0.065, 18.532], [7.988, 1.911, 19.173], [0.52, 5.695, 13.584], [7.197, 8.213, 15.44], [7.108, 0.437, 14.097], [3.61, 5.159, 15.658], [1.728, 6.873, 14.948], [8.561, 9.196, 18.51], [4.669, 10.078, 16.71], [2.72, 6.448, 16.528], [0.487, 10.143, 11.895], [5.121, 2.259, 19.808], [7.507, 7.195, 18.33], [4.949, 4.996, 20.572], [7.322, 4.845, 15.983], [8.044, 9.787, 15.206], [8.07, 0.096, 16.716], [10.258, 3.565, 13.995], [8.856, 3.819, 14.997], [3.477, 2.121, 15.003], [9.507, 8.75, 11.462], [3.936, 0.132, 13.251], [5.473, 4.226, 14.884], [4.811, 3.415, 18.363], [1.581, 8.262, 16.997], [1.7, 5.796, 17.797], [9.654, 10.044, 14.383], [9.997, 7.63, 13.702]]}, "run_times": ["melt and quench of 2 cells with the learned potential PET-MAD, 64 runs (170 atoms): 2,502 to 6,261 s each on 4 vCPUs (AMD EPYC, Intel Xeon).", "r²SCAN relaxation, 128 runs (170 atoms): 121 to 1,230 s each on 16 vCPUs (AMD EPYC, Intel Xeon).", "HSE06 single point, 4 runs (170 atoms): 420 to 879 s each on 16 vCPUs (AMD EPYC)."]}